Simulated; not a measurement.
{"material": "amorphous SiO₂/largely crystalline HfO₂ with an oxide layer of 75% Ga and 25% Nd", "family": "dipole layers between amorphous silica and largely crystalline hafnia", "design": {"dopant": "Ga", "codopant": "Nd", "share": 25}, "added_cations_1e14_per_cm2": {"Ga": 5.44, "Nd": 1.81}, "method": "Learned potentials made this structure. NEP89 quenched the two films, and PET-MAD relaxed them, and then, with every mass set to 25 u, melted the middle of the stack at 5000 K, held it at 3200 K for 4.5 ps, cooled it to 1400 K in 9 ps and then to 100 K, and relaxed it. r²SCAN in our DFT code at 500 eV (PAW, Γ point, dipole correction) then relaxed it for up to 12 steps, towards 0.12 eV/Å. Atoms tagged 0 stayed where the potentials put them, and those tagged 2 moved as one body. The undoped stacks' and crystalline oxides' values were calculated beforehand in our DFT code, with the same PAW files. A threshold shift is the vacuum step of a blank, which is the same stack with a layer of HfO₂, less this stack's. The learned potential is poor for open 4f shells, so it melted La in place of Nd, and only the DFT relaxation tells the two apart. There Nd is trivalent, with its 4f electrons held in the core, so their levels are left out of the gap.", "check_against_measurements": "This method missed its check: for six elements, differences between mean shifts were 0.32 V off, where 0.25 was allowed and predicting no change gives 0.44. That supports a large change's direction, and not its size. The other quantities are unchecked. No measured shift was compared for Ga. No measured shift was compared for Nd.", "limits": "There is no silicon channel, gate metal or fixed charge, and the layer was put at the interface by hand. The potentials have no explicit long-range electrostatics. PET-MAD's energies favour large dipoles more than r²SCAN's do, so it probably exaggerates differences between layers. The slab's free faces can set its gap. The melt's height is fixed by an assumed volume for each oxide, which the added thickness mostly repeats.", "note": "This is one small glass. Its step scatters from glass to glass by 0.6 to 1.2 V, depending on the layer, so only the mean of many is a prediction. A state's shares are as our DFT code divides it among the atoms, and another division would give other shares.", "caution": "Some of these results are doubtful; see the notes after them.", "zero_of_the_shifts": "The blank only adds HfO₂ to HfO₂, which should shift nothing, yet its vacuum step lies 0.26 ± 0.05 V from that of the stack with no layer, for an unknown cause. So the zero of these shifts is unsure by about that much, and those from the blank were mostly more negative than the measured ones. This layer's mean shift is negative from the blank and positive from the stack with no layer, so the calculation doesn't show which way it moves a threshold.", "threshold_shift_of_all_cells_V": {"mean": -0.177, "standard_error": 0.075, "cells": 128, "mean_from_the_stack_with_no_layer": 0.088}, "r2SCAN": {"vacuum_step_hafnia_less_silica_eV": -0.382, "slab_gap_eV": 3.678, "highest_filled_state_shares": {"O": 0.96, "Si": 0.02, "Hf": 0.01, "Ga": 0.01, "Nd": 0.0}, "lowest_empty_state_shares": {"O": 0.56, "Si": 0.06, "Hf": 0.03, "Ga": 0.3, "Nd": 0.05}, "threshold_shift_V": -1.395, "largest_force_left_eV_per_angstrom": 0.112, "dopants": {"Ga": {"effective_coordination_number": 3.98, "oxygen_bond_angstrom": 1.865, "share_of_its_oxygens_on_Si": 0.39, "share_of_its_oxygens_on_Hf": 0.39}, "Nd": {"effective_coordination_number": 4.87, "oxygen_bond_angstrom": 2.387, "share_of_its_oxygens_on_Si": 0.36, "share_of_its_oxygens_on_Hf": 0.36}}, "Si_O_Si_bridges": 44, "oxygens_on_one_Si": 8, "O_O_bonds": 0}, "structure_from_the_learned_potentials": {"cell_angstrom": [10.5, 10.5, 29.0], "elements": "O O Si O Si Si Si O O O O Si O O O O O O O Si O Si O Si O Si Si O O Si O Si O O O O O Si O O Si O Si Si O O Si O O O O Si Si O O O Si O Si O O O O O O O O Si O Si Si O O O O O Hf O O Hf Hf Hf O O Hf O O O O O Hf O O Hf Hf Hf Hf O O O O O Hf O Hf O O O Hf O O O O O O O Hf Hf Hf Hf Hf O Hf Hf O O O O O O Hf O O Hf O O O Hf O O Hf O O O O O O O Ga O O Ga O O Ga O O Nd O Ga Nd Ga Ga O", "tags": "10101110010010010110101010010010010000111011101000000100111001110110001011212111111121122221121212111121122121122222111111212111111121111221111111111111111111111111", "positions_angstrom": [[3.557, 1.437, 10.047], [4.858, 1.587, 7.607], [5.067, 7.0, 9.431], [4.294, 5.002, 6.686], [0.917, 4.212, 11.061], [3.09, 2.351, 11.306], [1.334, 8.699, 14.11], [9.667, 4.363, 6.09], [8.791, 8.791, 8.233], [1.526, 2.718, 11.184], [9.619, 6.216, 7.753], [8.195, 3.984, 6.711], [4.593, 6.108, 10.65], [8.882, 0.385, 5.139], [7.023, 5.058, 6.355], [10.131, 4.028, 10.137], [2.601, 3.229, 5.874], [5.947, 8.558, 12.674], [7.874, 2.583, 10.701], [2.325, 1.642, 5.975], [1.092, 7.522, 12.935], [7.65, 1.052, 5.984], [2.325, 9.841, 13.413], [9.894, 7.629, 8.49], [6.765, 0.03, 10.891], [5.708, 5.776, 6.942], [1.197, 8.036, 6.214], [9.146, 6.406, 12.639], [0.794, 8.129, 7.811], [0.125, 5.529, 6.66], [5.679, 8.372, 9.984], [8.999, 10.402, 8.239], [2.305, 1.253, 7.578], [2.148, 8.174, 15.389], [0.942, 1.291, 5.232], [7.701, 0.554, 7.536], [5.988, 5.991, 8.53], [3.509, 1.893, 8.485], [8.469, 0.802, 12.586], [7.905, 8.081, 11.109], [3.502, 5.25, 11.411], [0.524, 9.231, 5.361], [6.52, 8.929, 11.247], [3.338, 0.503, 13.871], [2.099, 5.189, 10.549], [8.339, 3.732, 8.308], [0.226, 6.211, 13.248], [3.242, 3.494, 8.494], [4.696, 9.592, 7.051], [5.389, 7.23, 6.281], [7.774, 2.646, 5.932], [4.857, 0.524, 6.349], [4.173, 8.086, 6.958], [7.997, 5.34, 10.544], [3.883, 7.493, 8.452], [3.593, 0.827, 5.366], [8.531, 3.905, 9.91], [10.324, 9.218, 14.355], [8.739, 6.732, 11.047], [1.544, 5.079, 7.32], [6.196, 0.616, 5.451], [7.336, 9.785, 15.114], [4.057, 3.667, 11.437], [9.971, 7.155, 10.066], [0.556, 6.672, 5.593], [9.13, 0.442, 9.786], [0.59, 4.744, 12.572], [10.387, 0.167, 5.719], [2.803, 8.039, 6.098], [2.924, 4.26, 7.089], [8.142, 0.931, 11.003], [10.269, 0.291, 7.329], [5.095, 2.727, 20.59], [8.563, 0.914, 21.06], [6.152, 4.468, 22.038], [2.916, 1.201, 15.274], [1.877, 6.215, 23.014], [5.103, 6.207, 20.579], [8.25, 3.731, 13.575], [1.77, 6.234, 19.264], [6.838, 6.403, 17.432], [3.78, 0.935, 17.247], [3.253, 5.828, 12.851], [8.574, 7.967, 21.05], [9.562, 0.966, 22.792], [7.6, 2.625, 19.445], [0.691, 0.923, 19.835], [6.15, 0.968, 22.045], [8.348, 2.716, 23.139], [3.207, 7.966, 22.976], [7.04, 6.221, 21.419], [2.537, 9.76, 17.5], [7.663, 9.657, 19.368], [1.877, 9.712, 23.018], [4.139, 7.972, 21.09], [7.04, 2.717, 21.42], [1.529, 2.718, 19.294], [8.346, 6.21, 23.135], [8.076, 8.091, 17.296], [9.837, 6.131, 17.962], [10.016, 2.661, 18.569], [7.616, 6.319, 19.374], [9.564, 4.466, 22.779], [9.868, 1.448, 14.863], [6.698, 2.453, 17.56], [3.203, 0.964, 22.965], [0.126, 2.708, 22.076], [3.147, 7.963, 19.224], [7.04, 9.718, 21.423], [8.551, 4.476, 21.01], [5.821, 4.941, 13.682], [8.346, 9.712, 23.145], [0.125, 6.214, 22.079], [0.124, 9.712, 22.087], [6.15, 7.968, 22.046], [0.837, 4.461, 23.852], [4.144, 4.462, 21.137], [4.129, 0.976, 21.097], [6.744, 9.692, 17.262], [9.069, 4.373, 19.032], [3.594, 4.467, 17.189], [7.556, 4.375, 17.604], [9.562, 7.966, 22.788], [9.112, 8.015, 19.034], [3.205, 4.468, 22.964], [10.144, 9.688, 18.426], [3.142, 1.106, 19.207], [2.604, 9.714, 21.134], [4.812, 9.82, 16.205], [2.124, 2.801, 17.311], [3.595, 8.07, 16.858], [5.082, 9.726, 20.615], [0.837, 0.966, 23.861], [9.184, 0.861, 19.092], [7.94, 6.157, 15.549], [5.158, 5.566, 16.861], [0.595, 7.815, 19.684], [1.876, 2.713, 23.012], [0.836, 7.961, 23.859], [5.632, 0.725, 18.12], [1.6, 9.645, 19.281], [2.642, 6.206, 21.147], [3.188, 4.447, 19.237], [2.594, 2.752, 21.148], [0.612, 4.585, 19.657], [8.068, 0.917, 17.36], [4.759, 2.802, 17.105], [3.208, 1.739, 12.786], [4.296, 5.858, 14.336], [2.486, 6.263, 17.378], [6.933, 2.436, 15.475], [9.653, 5.708, 16.188], [0.277, 5.939, 14.808], [5.57, 8.001, 17.762], [5.655, 9.141, 14.397], [4.761, 7.522, 15.042], [9.873, 3.868, 16.122], [1.336, 3.059, 15.02], [4.942, 0.3, 13.754], [8.976, 10.413, 14.293], [6.161, 2.531, 13.325], [7.562, 5.366, 13.975], [8.719, 2.813, 15.17], [3.198, 4.527, 15.19]]}, "structure_after_r2SCAN": {"cell_angstrom": [10.5, 10.5, 29.0], "elements": "O O Si O Si Si Si O O O O Si O O O O O O O Si O Si O Si O Si Si O O Si O Si O O O O O Si O O Si O Si Si O O Si O O O O Si Si O O O Si O Si O O O O O O O O Si O Si Si O O O O O Hf O O Hf Hf Hf O O Hf O O O O O Hf O O Hf Hf Hf Hf O O O O O Hf O Hf O O O Hf O O O O O O O Hf Hf Hf Hf Hf O Hf Hf O O O O O O Hf O O Hf O O O Hf O O Hf O O O O O O O Ga O O Ga O O Ga O O Nd O Ga Nd Ga Ga O", "tags": "10101110010010010110101010010010010000111011101000000100111001110110001011212111111121122221121212111121122121122222111111212111111121111221111111111111111111111111", "positions_angstrom": [[3.583, 1.439, 10.041], [4.858, 1.587, 7.607], [5.101, 7.039, 9.41], [4.294, 5.002, 6.686], [0.985, 4.297, 10.967], [3.126, 2.41, 11.264], [1.609, 8.722, 13.898], [9.667, 4.363, 6.09], [8.791, 8.791, 8.233], [1.577, 2.799, 11.084], [9.619, 6.216, 7.753], [8.195, 3.984, 6.711], [4.678, 6.195, 10.673], [8.882, 0.385, 5.139], [7.023, 5.058, 6.355], [10.187, 4.104, 10.051], [2.601, 3.229, 5.874], [5.902, 8.644, 12.497], [7.924, 2.63, 10.666], [2.325, 1.642, 5.975], [1.265, 7.606, 12.679], [7.65, 1.052, 5.984], [2.651, 9.807, 13.174], [9.894, 7.629, 8.49], [6.84, 0.084, 10.75], [5.708, 5.776, 6.942], [1.197, 8.036, 6.214], [9.25, 6.494, 12.589], [0.794, 8.129, 7.811], [0.125, 5.529, 6.66], [5.783, 8.421, 9.825], [8.999, 10.402, 8.239], [2.305, 1.253, 7.578], [2.448, 8.187, 15.157], [0.942, 1.291, 5.232], [7.701, 0.554, 7.536], [5.988, 5.991, 8.53], [3.509, 1.893, 8.485], [8.512, 0.843, 12.51], [7.954, 8.136, 11.072], [3.566, 5.296, 11.362], [0.524, 9.231, 5.361], [6.566, 8.998, 11.115], [3.57, 0.515, 13.696], [2.184, 5.264, 10.461], [8.339, 3.732, 8.308], [0.399, 6.331, 13.117], [3.242, 3.494, 8.494], [4.696, 9.592, 7.051], [5.389, 7.23, 6.281], [7.774, 2.646, 5.932], [4.857, 0.524, 6.349], [4.173, 8.086, 6.958], [8.046, 5.394, 10.523], [3.883, 7.493, 8.452], [3.593, 0.827, 5.366], [8.582, 3.957, 9.894], [10.631, 9.313, 14.167], [8.784, 6.79, 11.018], [1.544, 5.079, 7.32], [6.196, 0.616, 5.451], [7.613, 9.733, 14.903], [4.113, 3.708, 11.348], [10.03, 7.184, 10.053], [0.556, 6.672, 5.593], [9.212, 0.481, 9.75], [0.664, 4.846, 12.463], [10.387, 0.167, 5.719], [2.803, 8.039, 6.098], [2.924, 4.26, 7.089], [8.202, 0.978, 10.936], [10.269, 0.291, 7.329], [5.46, 2.652, 20.357], [8.917, 0.836, 20.83], [6.507, 4.391, 21.809], [3.149, 1.059, 15.158], [2.232, 6.137, 22.786], [5.463, 6.129, 20.348], [8.478, 3.776, 13.305], [2.15, 6.153, 19.049], [7.164, 6.326, 17.218], [4.127, 0.88, 17.069], [3.329, 5.827, 12.819], [8.928, 7.892, 20.821], [9.917, 0.888, 22.563], [7.969, 2.539, 19.21], [1.034, 0.85, 19.618], [6.506, 0.89, 21.816], [8.703, 2.638, 22.91], [3.562, 7.889, 22.747], [7.395, 6.143, 21.19], [2.897, 9.693, 17.326], [8.014, 9.583, 19.134], [2.232, 9.634, 22.789], [4.5, 7.896, 20.873], [7.396, 2.64, 21.191], [1.878, 2.644, 19.094], [8.701, 6.133, 22.906], [8.422, 8.01, 17.076], [10.163, 6.054, 17.764], [10.382, 2.59, 18.311], [7.951, 6.242, 19.154], [9.919, 4.389, 22.55], [10.186, 1.48, 14.574], [7.071, 2.373, 17.316], [3.558, 0.887, 22.736], [0.481, 2.631, 21.847], [3.496, 7.87, 19.004], [7.396, 9.641, 21.194], [8.9, 4.392, 20.783], [6.057, 4.949, 13.461], [8.701, 9.635, 22.916], [0.48, 6.136, 21.85], [0.48, 9.634, 21.859], [6.505, 7.89, 21.817], [1.192, 4.384, 23.623], [4.506, 4.386, 20.922], [4.495, 0.9, 20.882], [7.091, 9.604, 17.046], [9.43, 4.291, 18.815], [3.95, 4.38, 16.967], [7.941, 4.287, 17.366], [9.918, 7.889, 22.559], [9.469, 7.932, 18.812], [3.56, 4.39, 22.735], [10.497, 9.605, 18.218], [3.5, 1.056, 19.006], [2.965, 9.635, 20.91], [5.134, 9.782, 15.953], [2.476, 2.724, 17.115], [3.885, 7.999, 16.632], [5.442, 9.648, 20.386], [1.192, 0.889, 23.632], [9.538, 0.79, 18.861], [8.193, 6.085, 15.355], [5.516, 5.454, 16.61], [0.948, 7.719, 19.461], [2.231, 2.636, 22.784], [1.191, 7.883, 23.631], [5.993, 0.644, 17.89], [1.941, 9.557, 19.081], [3.008, 6.126, 20.928], [3.546, 4.377, 19.01], [2.958, 2.683, 20.93], [0.961, 4.516, 19.444], [8.432, 0.829, 17.114], [5.126, 2.72, 16.875], [3.175, 1.815, 12.756], [4.537, 5.814, 14.186], [2.844, 6.187, 17.136], [7.312, 2.403, 15.244], [9.927, 5.699, 15.99], [0.504, 6.23, 14.678], [5.894, 7.93, 17.495], [5.859, 9.203, 14.238], [5.038, 7.467, 14.863], [10.253, 3.894, 15.774], [1.689, 2.89, 14.919], [5.18, 0.462, 13.545], [9.226, 10.446, 14.147], [6.418, 2.586, 13.197], [7.801, 5.415, 13.734], [9.061, 2.871, 14.84], [3.522, 4.371, 14.979]]}, "notes_on_the_results": {"known_limit": "Where our DFT code holds a lanthanide's 4f shell in the core, it uses pslibrary's PAW files with an added f projector. That projector was set by agreement with VASP, so a repeat in VASP isn't wholly independent. "}, "run_times": ["melt and quench of 2 cells with the learned potential PET-MAD, 64 runs (164 atoms): 2,640 to 5,559 s each on 4 vCPUs (AMD EPYC, Intel Xeon).", "r²SCAN relaxation in our DFT code, 128 runs (164 atoms): 117 to 1,167 s each on 16 vCPUs (AMD EPYC, Intel Xeon).", "HSE06 single point in our DFT code, 4 runs (164 atoms): 481 to 775 s each on 16 vCPUs (AMD EPYC, Intel Xeon)."]}